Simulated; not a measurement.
{"defect": "Al in place of Si", "place": "3.2 Å into the 4H-SiC from interface 1, the Si face, (0001), of 4H-SiC under SiO₂", "stack": "SiO₂ on the polar faces of 4H-SiC", "series": ["Al on the Si site of 4H-SiC in a stack of SiO₂ on the polar faces of 4H-SiC, by its depth at interface 1, the Si face, (0001), of 4H-SiC under SiO₂"], "model": "The clean cell has 282 atoms and is 11.1 × 11.1 Å in the plane. It repeats 15 Å of 4H-SiC and 11 Å of amorphous SiO₂, with no vacuum. In the plane the 4H-SiC has r²SCAN's lattice constant (a = 3.078 Å). The film is one small, fully bonded network of about 2.2 g/cm³, which stands in for the glass. Interface 1 has 11 Si–O bonds to the film, with one C adatom on three Si. Interface 2 has eight C–Si and three C–O bonds to the film. The cell is one of 48 networks that were annealed by switching bonds under a model of springs, with eight H atoms on chosen sorts of site. The learned potential PET-MAD relaxed the lowest, and r²SCAN chose among eight for a low energy, a clean gap, a small field in the channel and a usual density. The cell was aged until 47 anneals and pushes with PET-MAD proposed nothing that r²SCAN put 0.01 eV lower. r²SCAN then relaxed its atoms and its period. A real interface has many local structures, and this is only one.", "method": "Plane-wave PAW DFT in our DFT code, with waves that fade out about a cutoff of 510 eV and end at 561, the one k-point (¼, ¼, ¼) and 0.01 eV of Gaussian smearing. The meta-GGA r²SCAN and the screened hybrid HSE06 each relaxed all the atoms, at a fixed lattice. The learned potential PET-MAD, which knows no charge, relaxed 50 starts near this site and proposed 10 forms. Rough neutral single points, and then the relaxed states' orbitals, suggested which charges could be stable with the Fermi level between about -0.3 and 3.4 eV on HSE06's scale below. No charge past ±4 was tried, nor past ±2 in a cell that differs from the clean one only by an O atom or an added H. r²SCAN relaxed the likeliest forms, and some that were built by rule, with the charge +1, 0 or −1. In each charge that it held, it also relaxed any new form among the lowest two that another learned potential found from those forms and 32 or more distortions. That search had two rounds, whose starts and forms are counted together, repeats included. The second had more and other distortions, and handed up to twice as many forms to r²SCAN. HSE06 relaxed the lowest of them and further starts, with the charge +1, 0 or −1. Each charge's lowest state was then solved again, in every functional, with a free spin and a search for lower electronic states. A charge counts only if it stays at the defect. Its periodic images are removed by this study's own solution of Komsa and Pasquarello's model, with a Gaussian charge and a fitted dipole between layers of calculated permittivity, lined up at the far atoms. As a check, HSE06 relaxed each state again in a cell of twice the area, without that search. A layer's band edges are calculated apart, in the same functional on a k-mesh, and lined up by the potential at its inner atoms. They are the bulk material's, and lack a thin layer's confinement, though a monolayer's are those of the lone sheet. A crystal's have r²SCAN's shift from spin–orbit coupling, which nothing else has, and a glass's lie in the tails of its bands. No energy has vibrations or temperature.", "known_errors": "Against 10 measured levels of dangling bonds at Si and SiC under SiO₂, HSE06 was 0.58 eV off on average (28% of the gap). That failed our check, as it did no better between like cases than predicting no change. On Si its +1/0 levels were on average 0.31 eV too low (28%), and its 0/−1 levels 0.13 eV too high (12%). On SiC those of a C adatom over a second-layer C, which may not be the measured centre, were 2.01 eV too high (62%). On the hollow site, which was tried afterwards, its +1/0 level was 0.43 eV too low (13%), and its 0/−1 level 0.92 eV too high (28%). Against 46 measured levels of main-group defects in bulk crystals, placed in the middle of such stacks' channels, HSE06 gave a value for 43, and was 0.13 eV off on average (7% of the gap). That missed our marks, but beat predicting no change between like cases. Against 24 measured levels of transition metals placed likewise, HSE06 was 0.18 eV off on average (13% of the gap). That passed our check. Against 9 measured levels in insulators, which are less surely assigned, HSE06 gave a value for 7, and was 0.54 eV off on average (8% of the insulator's calculated gap), mostly too low. That missed our marks, but beat predicting no change between like cases. Against 36 measured valence offsets at insulators, HSE06 was 0.73 eV off on average (36% of their size), mostly too low. That missed our marks, but beat predicting no change between like cases. HSE06's isotropic hyperfine couplings were a median of 22% from 9 measured ones. That missed our marks, but beat predicting no change between like cases. This stack's HSE06 barrier for holes from 4H-SiC into amorphous SiO₂, at its (0001) face, is 0.64 eV (23%) under the median of 4 laboratories' measurements, which span 1.1 eV. This stack's HSE06 barrier for electrons from the valence edge of 4H-SiC into amorphous SiO₂, at its (0001) face, is 0.72 eV (12%) under one laboratory's measurement. A 4×4 k-mesh moved r²SCAN's formation energies of seven defects by up to 0.03 eV (about 1%) in a stack on Si that is 12 Å wide, and a Si vacancy's by 0.18 eV (about 5%) in one of 11 Å. The search for forms had one round unless the method says two, and it can miss a lower one, above all in a glass. After one round, a harder search put some charge over 0.1 eV lower in r²SCAN in 18 of 70 random defects, by 0.55 eV on average (19% of those formation energies) and up to 1.3. After two, a third round did so in 8 of 50 others, by 0.47 eV on average (23% of those formation energies) and up to 1.0. A state with fewer than two unpaired electrons had our DFT code's light search for lower electronic states, and its standard one lowered none of 180 such states. In 139 defects, VASP's r²SCAN levels on the same structures differed by 0.02 eV on average (0.8% of the first layer's HSE06 gap).", "notes": ["In HSE06's charge 0 the unpaired carrier is diffuse, with 38% of its spin near the defect and at most 14% on any atom, and the level 0/−1 lies near or past a band edge. So that may be a shallow state which this small cell confines, and whose depth it can't give.", "In a cell of twice the area, charge 0 didn't stay at the defect or gave no result, so it may be bound only by the small cell."], "conventions": "Edges, levels and orbitals count from each functional's own valence edge of 4H-SiC, where that layer comes nearest to the defect. A formation energy has the Fermi level there, and exchanges atoms with fcc Al and Si. A solid element has its r²SCAN structure, a dense k-mesh, and no spin unless it's Cr, Mn, Fe, Co or Ni. A hybrid's energy for a metal is a doubtful zero, as the program often warned there of an unstable state, and its search lowered Co and Ni by 0.1 to 0.3 eV an atom. Atoms keep their numbers in the clean stack. The near atoms' places count from the defect's centre, with z across the layers. Each is at its periodic image nearest that, so a bond may cross the cell's edge. An IAO charge is an atom's charge in our DFT code's intrinsic atomic orbitals. A distortion includes any shift of whole layers against each other, which so small a cell can exaggerate.", "the_site_in_the_clean_stack_in_HSE06": {"atoms": [{"atom": "Si146", "bonds_angstrom": ["C 1.883", "C 1.890", "C 1.890", "C 1.940"], "bond_angles_degrees": [108.2, 108.6, 109.2, 109.9, 110.3, 110.6], "iao_charge": 1.05}]}, "band_edges_eV": {"HSE06": {"4H-SiC": {"valence": 0.0, "conduction": 3.13}, "amorphous SiO₂": {"valence": -2.13, "conduction": 5.34}}, "HISS": {"4H-SiC": {"valence": 0.0, "conduction": 3.67}, "amorphous SiO₂": {"valence": -2.51, "conduction": 6.03}}, "TASK": {"4H-SiC": {"valence": 0.0, "conduction": 2.96}, "amorphous SiO₂": {"valence": -1.97, "conduction": 6.53}}, "r²SCAN": {"4H-SiC": {"valence": 0.0, "conduction": 2.6}, "amorphous SiO₂": {"valence": -1.72, "conduction": 4.64}}, "G₀W₀ from HSE06, in the bulk crystal, on HSE06's scale, with no like correction to the defect's levels": {"known_error": "G₀W₀'s edges aren't shown to be better than the hybrids'. It has no vertex terms or vibrations, its gap of Si is 1.41 eV, or 26% over the 1.12 measured at room temperature, and a start from r²SCAN made seven crystals' gaps 6 to 15% narrower.", "4H-SiC": {"valence": -0.68, "conduction": 3.01}}}, "lowest held charges as the Fermi level rises through the gap of 4H-SiC": {"HSE06": ["0", "−1"], "HISS": ["0", "−1"], "TASK": ["−1"], "r²SCAN": ["−1"]}, "charge_transition_levels": [{"charges": "0/−1", "eV": {"HSE06": 0.17, "HISS": 0.21}, "against 4H-SiC": {"in the gap": ["HSE06", "HISS"]}, "in_HSE06": {"both_charges_can_be_the_lowest": true, "from the edges of 4H-SiC, eV": {"over_valence": 0.17, "under_conduction": 2.96}, "from the edges of amorphous SiO₂, eV": {"over_valence": 2.31, "under_conduction": 5.16}, "at the fixed atoms of charge 0": {"vertical_level_eV": 0.36, "relaxation_energy_eV": 0.19}}}], "charge_states": [{"charge": "0", "formation_energy_eV": {"HSE06": 1.98, "HISS": 2.23}, "in_HSE06": {"net_spin_moment_mu_B": 1, "atoms": [{"atom": "Al283", "bonds_angstrom": {"C132": 1.976, "C128": 1.984, "C161": 2.024, "C130": 2.035}, "bond_angles_degrees": [106.1, 107.3, 108.7, 110.9, 111.4, 112.2], "iao_charge": 0.79}], "new_bonds_angstrom": {"C128–Al283": 1.98, "C130–Al283": 2.04, "C132–Al283": 1.98, "C161–Al283": 2.02}, "largest_move_of_a_host_atom_angstrom": {"within 5 Å": 0.13, "beyond": 0.06}, "hirshfeld_spins": {"C130": 0.14, "C128": 0.05, "C132": 0.05, "C129": 0.04}, "hyperfine_couplings_MHz": [{"atom": "C130", "isotope": "C-13", "isotropic": 14.1, "principal_values": [-3.3, -3.1, 48.8]}, {"atom": "Al283", "isotope": "Al-27", "isotropic": -29.3, "principal_values": [-36.2, -35.4, -16.2]}, {"atom": "C128", "isotope": "C-13", "isotropic": 4.5, "principal_values": [-2.5, -2.4, 18.4]}, {"atom": "C132", "isotope": "C-13", "isotropic": 4.4, "principal_values": [-2.6, -2.4, 18.3]}], "localised_orbitals": [{"eV": 0.17, "spin": "down", "filling": 0.0, "share_on_the_near_atoms": 0.37, "largest_shares": {"C130": 0.13, "C128": 0.05, "C132": 0.05, "C134": 0.05}}], "included_correction_for_periodic_images_eV": 0.0, "near_atoms_angstrom": {"Al283": [0.0, 0.0, 0.0], "C132": [0.45, 1.79, -0.71], "C128": [-1.77, -0.54, -0.72], "C161": [0.04, -0.02, 2.02], "C130": [1.35, -1.32, -0.77], "Si173": [-0.33, -1.77, 2.45], "Si147": [-0.86, 2.92, -0.02], "Si149": [2.13, 2.22, -0.06], "Si141": [-2.99, 0.72, -0.09], "Si140": [-2.14, -2.23, -0.05], "Si177": [1.77, 0.45, 2.49], "Si148": [3.0, -0.77, -0.11], "Si174": [-1.33, 1.13, 2.57], "Si143": [0.88, -2.99, -0.11], "Si117": [0.44, 1.71, -2.58], "Si113": [-1.7, -0.52, -2.59], "Si115": [1.29, -1.26, -2.62]}}}, {"charge": "−1", "formation_energy_eV": {"HSE06": 2.15, "HISS": 2.43, "r²SCAN": 1.65}, "in_HSE06": {"net_spin_moment_mu_B": 0, "atoms": [{"atom": "Al283", "bonds_angstrom": {"C132": 1.979, "C130": 1.986, "C128": 1.987, "C161": 2.049}, "bond_angles_degrees": [107.7, 108.0, 108.9, 110.2, 111.0, 111.0], "iao_charge": 0.78}], "new_bonds_angstrom": {"C128–Al283": 1.99, "C130–Al283": 1.99, "C132–Al283": 1.98, "C161–Al283": 2.05}, "largest_move_of_a_host_atom_angstrom": {"within 5 Å": 0.13, "beyond": 0.06}, "included_correction_for_periodic_images_eV": 0.08, "near_atoms_angstrom": {"Al283": [0.02, -0.02, -0.02], "C132": [0.44, 1.79, -0.71], "C128": [-1.77, -0.53, -0.72], "C130": [1.34, -1.31, -0.75], "C161": [0.04, -0.02, 2.02], "Si173": [-0.33, -1.77, 2.43], "Si147": [-0.85, 2.92, -0.04], "Si149": [2.12, 2.2, -0.07], "Si141": [-2.99, 0.71, -0.1], "Si140": [-2.12, -2.22, -0.06], "Si177": [1.77, 0.44, 2.48], "Si174": [-1.32, 1.13, 2.55], "Si148": [3.0, -0.79, -0.12], "Si117": [0.43, 1.71, -2.57], "Si143": [0.9, -2.98, -0.12], "Si113": [-1.7, -0.52, -2.58], "Si115": [1.29, -1.26, -2.6]}}, "change of HSE06's formation energy in a cell of twice the area, eV": 0.0}], "to_add_to_HSE06's_formation_energies_eV": {"with Si from 4H-SiC that is in equilibrium with the element C": -0.55}, "charges_tried_and_not_held": {"HSE06": {"+1": "a hole lay in the stack's own filled states, wholly or in part"}, "TASK": {"0": "a hole lay in the stack's own filled states, wholly or in part"}, "r²SCAN": {"+1": "a hole lay in the stack's own filled states, wholly or in part", "0": "a hole lay in the stack's own filled states, wholly or in part"}}, "agreement_of_the_functionals": {"formation_energies_of_one_sign": "2 of 2"}, "run_times": ["r²SCAN relaxation in our DFT code (282 atoms): 48 s on 16 vCPUs (AMD EPYC).", "search of the defect's forms with the learned potential PET-MAD, 2 runs (282 atoms): 214 to 339 s each on 16 vCPUs (Intel Xeon).", "r²SCAN single point with a search for lower states in our DFT code (282 atoms): 100 s on 16 vCPUs (AMD EPYC).", "r²SCAN rough single points on the proposed forms in our DFT code, 2 runs (282 atoms): 78 to 141 s each on 16 vCPUs (Intel Xeon).", "r²SCAN relaxation in our DFT code, 6 runs (282 atoms): 10 to 14 s each on one H100.", "relaxations with a learned potential, and not DFT, 2 runs (282 atoms): 5 to 8 s each on one shared H100.", "r²SCAN single point with a search for lower states in our DFT code (282 atoms): 12 s on one H100.", "HSE06 relaxation in our DFT code (282 atoms): 221 s on 16 vCPUs (AMD EPYC).", "HSE06 single point with a search for lower states in our DFT code (282 atoms): 29 s on one H200.", "HSE06 relaxation in our DFT code, 5 runs (282 to 564 atoms): 13 to 97 s each on one H100.", "HSE06 single point with a search for lower states in our DFT code, 3 runs (282 atoms): 31 to 39 s each on one H100.", "HISS single point with a search for lower states in our DFT code, 2 runs (282 atoms): 49 to 53 s each on one H100.", "HISS single point with a search for lower states in our DFT code (282 atoms): 53 s on one H200.", "TASK single point with a search for lower states in our DFT code, 2 runs (282 atoms): 11 to 19 s each on one H100.", "TASK single point with a search for lower states in our DFT code (282 atoms): 84 s on 16 vCPUs (AMD EPYC).", "HSE06 relaxation in our DFT code (564 atoms): 32 s on one H200."]}